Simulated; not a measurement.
{"formula": "Nb3MoO8", "space_group": "Cm", "property": "relaxed structure and formation energy", "method": {"name": "r²SCAN", "program": "dft", "known_error": "On oxides and halides in our tests, it missed measured formation enthalpies by 0.07 eV per atom and volumes by 1% on average. Its competing phases and elements may have used one too. Put on one zero, their energies agreed within 0.13 meV per atom in nine of ten, but about one magnetic run in fifty ended in another state."}, "notes": ["The hull is built from a list of measured and predicted phases of these elements, in the same method. Most of those were relaxed by a learned potential and then loosely by DFT, which in a few left the potential's cell as it was.", "In our tests the cohesive energies of 22 transition metals missed by 0.4 eV per atom on average, and a compound carries its elements' errors in proportion.", "The states at the Fermi level are averaged over about 0.1 eV.", "A label such as Nb1 counts that element's sites, in the structure's order.", "The formation energy is relative to bcc Nb, bcc Mo and O₂ molecules.", "Our list of phases has no other structure of this formula, so none was compared.", "Without a U, r²SCAN can turn an insulating oxide or halide with moments into a metal.", "r²SCAN can give a metal moments that are too large, or that the real one lacks, and can choose the wrong order."], "structure": {"cell": {"a": 12.126, "b": 4.079, "c": 6.703, "beta": 106.04}, "sites": [["Nb", "2a", 0, 0, 0], ["Nb", "2a", 0.1109, 0, 0.5876], ["Nb", "2a", 0.3217, 0, 0.0085], ["Mo", "2a", 0.4299, 0, 0.5947], ["O", "2a", 0.0657, 0, 0.2823], ["O", "2a", 0.1503, 0, 0.9195], ["O", "2a", 0.2759, 0, 0.6683], ["O", "2a", 0.3654, 0, 0.2918], ["O", "2a", 0.4871, 0, 0.9464], ["O", "2a", 0.6031, 0, 0.5834], ["O", "2a", 0.8267, 0, 0.9848], ["O", "2a", 0.95, 0, 0.6537]], "relaxed_in": "r²SCAN", "before_relaxation": {"source": "a calculated one from the Alexandria database", "space_group": "Cm", "cell": {"a": 12.621, "b": 4.123, "c": 6.885, "beta": 106.99}, "sites": [["Nb", "2a", 0, 0, 0], ["Nb", "2a", 0.1071, 0, 0.5843], ["Nb", "2a", 0.3154, 0, 0.0126], ["Mo", "2a", 0.4159, 0, 0.601], ["O", "2a", 0.0628, 0, 0.2836], ["O", "2a", 0.1481, 0, 0.9277], ["O", "2a", 0.2626, 0, 0.6627], ["O", "2a", 0.3508, 0, 0.2881], ["O", "2a", 0.4767, 0, 0.947], ["O", "2a", 0.5824, 0, 0.5829], ["O", "2a", 0.8287, 0, 0.9703], ["O", "2a", 0.9514, 0, 0.6504]]}}, "values": {"formation_energy_eV_per_atom": -2.528, "energy_above_hull_meV_per_atom": 131, "cohesive_energy_eV_per_atom": 6.5, "band_gap_eV": 0.0, "states_at_fermi_level_per_eV_per_atom": 0.17, "unenhanced_sommerfeld_coefficient_mJ_per_K2_per_mol_of_atoms": 0.41, "density_g_per_cm3": 5.24, "volume_Å3_per_atom": 13.28, "magnetic_order": "ferromagnetic", "kind_of_order_is_decided_in_this_method": true, "net_moment_μB_per_formula_unit": 2.22, "dimensions_of_bonding": 3, "is_polar": true, "nearest_neighbours_Å": {"Nb–O": 1.83, "Mo–O": 1.96}, "neighbours": {"Nb1, Nb2 and Nb3": "6 O at 1.83 to 2.23 Å [NbO₆ octahedron, uneven bonds, angles 74 to 107°]", "Mo": "6 O at 1.96 to 2.27 Å [MoO₆ octahedron, uneven bonds, angles 78 to 101°]", "O1": "2 Nb at 1.84 and 1.97 Å (171° apart)", "O2 and O7": "3 Nb at 2.00 to 2.14 Å", "O3": "2 Nb at 1.92 and 2.19 Å and 1 Mo at 2.06 Å", "O4": "1 Nb at 1.83 Å and 1 Mo at 1.96 Å (Nb–O–Mo 174°)", "O5": "3 Nb (2 at 2.07 and 1 at 2.16 Å) and 1 Mo at 2.27 Å", "O6": "2 Nb at 2.04 Å and 1 Mo at 2.12 Å", "O8": "2 Mo at 2.08 Å and 2 Nb at 2.12 and 2.23 Å"}, "shortest_distances_of_other_pairs_Å": {"Nb–Nb": 2.98, "Nb–Mo": 3.01}, "lowest_mixture_of_other_formulas": [{"formula": "Nb2O5", "space_group": "C2/c", "share_of_atoms": 0.875, "formation_energy_eV_per_atom": -2.889, "structure_is_from": "the Materials Project"}, {"formula": "MoO2", "space_group": "P2_1/c", "share_of_atoms": 0.062, "formation_energy_eV_per_atom": -2.11, "structure_is_from": "the Materials Project"}, {"formula": "Mo", "share_of_atoms": 0.062}], "energy_above_that_mixture_meV_per_atom": 131}, "notes_on_the_results": {"notes": ["DFT reaches this structure both by itself and after a learned potential has taken the relaxation's first steps. No distortion of lower symmetry was looked for, except any that an order of spins or orbitals brings, so the crystal may be unstable against one."]}, "run_times": {"relaxation_and_ground_state": ["The learned potential PET-MAD, first guess at the structure, which DFT may not use (12 atoms): 21 s on 4 vCPUs (Intel Xeon).", "r²SCAN single point, 3 runs (12 atoms): from 12 s (72 k-points, spin-polarised) to 14 s (192 k-points, light settings) on 4 vCPUs (AMD EPYC), summing to 40 s.", "r²SCAN single point, 16 runs (spin-polarised): from 7 s (12 atoms, 192 k-points, light settings) to 2.7 min (48 atoms, 160 k-points) on 16 vCPUs, summing to 8.0 min.", "r²SCAN relaxation, 6 runs: from 20 s (12 atoms, 108 k-points, spin-polarised, 8 steps) to 2.8 min (48 atoms, 160 k-points, spin-polarised, 6 steps) on 16 vCPUs (AMD EPYC), summing to 6.0 min.", "r²SCAN single point with band energies (12 atoms, 640 k-points, bands at 369 k-points, spin-polarised): 40 s on 16 vCPUs (AMD EPYC).", "Together these used 4.0 vCPU-hours."]}}